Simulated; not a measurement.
{"formula": "ScNi2Pd", "space_group": "P4/mmm", "property": "plasma frequency and Fermi velocity", "method": {"name": "r²SCAN", "program": "The DFT code and BoltzTraP2 26.3.1", "known_error": "In our tests on 28 metals, its plasma frequencies missed the measured ones by 13% in the median and were mostly too high, most of all in the magnets Fe and FeSn, at 1.7 and 2.6 times the measured."}, "notes": ["BoltzTraP2 interpolated the bands from 810 irreducible k-points. The sums over the Fermi surface are at 300 K, without spin–orbit coupling. The plasma frequency is Drude's, unscreened. All electrons are taken to have one mean free path λ, which isn't calculated. Correlations that make electrons heavier are left out.", "These are the figures of the magnetic order that is given, and can change much with that order."], "caution": "The crystal's structure or ground state is in some doubt; see the notes after the results.", "values": {"plasma_frequency_eV": 4.19, "rms_fermi_velocity_1e5_m_per_s": 3.29, "resistivity_times_mean_free_path_1e-16_ohm_m2": 11.9, "lowest_plasma_frequency_eV": 4.18, "highest_plasma_frequency_eV": 4.21, "resistivity_times_mean_free_path_along_best_axis_1e-16_ohm_m2": 11.5, "resistivity_times_mean_free_path_along_worst_axis_1e-16_ohm_m2": 12.2, "spin_polarisation_of_current_percent": -4}, "structure": {"cell": {"a": 3.788, "c": 3.774}, "sites": [["Sc", "1a", 0, 0, 0], ["Ni", "2e", 0, 0.5, 0.5], ["Pd", "1c", 0.5, 0.5, 0]], "relaxed_in": "r²SCAN", "starting_structure": "a calculated one from the Alexandria database"}, "ground_state": {"method": "r²SCAN", "program": "dft", "energy_above_hull_meV_per_atom": 54, "magnetic_order": "ferromagnetic"}, "notes_on_the_results": {"notes": ["The plasma frequency is 4.18 eV in the ab plane and 4.21 along c, with a root mean square of 4.19.", "The resistivity times λ is 12.2 × 10⁻¹⁶ Ω m² in the ab plane and 11.5 along c, with a harmonic mean of 11.9.", "The mean plasma frequency is 2.90 eV for the majority spin and 3.02 eV for the minority spin, which add in squares. In these sums the two spins have 0.10 and 0.74 states per eV and atom, with root-mean-square velocities of 6.60 and 2.53 × 10⁵ m/s. With one relaxation time, the current's spin polarisation is 4%, in favour of the minority spin.", "The remaining notes are on the crystal's structure and ground state.", "DFT often gives a metal weak moments that the real one lacks, so this one's may not be real."]}, "run_times": {"this_property": ["r²SCAN single point with band energies, 5 runs (4 atoms, 3,920 k-points, spin-polarised): from 10 s (bands at 322 k-points) to 16 s (bands at 810 k-points) on 16 vCPUs (AMD EPYC), summing to 66 s.", "BoltzTraP2, band interpolation and Boltzmann transport, 3 runs (4 atoms, 9 bands): from 14 s (135 irreducible k-points) to 16 s (810 irreducible k-points) on 4 vCPUs (AMD EPYC), summing to 45 s.", "Together these used 21 vCPU-minutes."]}}